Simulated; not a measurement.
{"formula": "Ba5(BO3)3F", "space_group": "Pnma", "property": "the band gap in LAK, TASK, mTASK or HLE17, semilocal stand-ins for a hybrid", "method": {"name": "a meta-GGA made for gaps, starting from the crystal as relaxed in r²SCAN", "program": "VASP 6.6.1", "settings": {"functional": "mTASK"}, "run_in": "mTASK", "in_general": "Each meta-GGA is self-consistent on the ground state's structure and magnetic order, without spin–orbit coupling. Against measured gaps, our mean signed errors for s–p semiconductors and for insulators over 4.5 eV were: TASK +0.1 and −0.5 eV, mTASK +0.4 and +0.5, LAK −0.2 and −2.4, HLE17 −0.3 and −1.7, and r²SCAN −0.6 and −2.5. All were low for oxides with empty d shells, and TASK averaged −0.7 in oxides and fluorides. VASP gives the levels, and our own scripts find the band edges. Any check in GPAW calls Libxc through a wrapper of our own for LAK and HLE17, and makes some of its PAW files afresh."}, "structure": {"cell": {"a": 7.634, "b": 14.835, "c": 10.304}, "sites": [["Ba", "4c", 0.2125, 0.25, 0.021], ["Ba", "8d", 0.0258, 0.6103, 0.2525], ["Ba", "8d", 0.2463, 0.1194, 0.3739], ["B", "4c", 0.2212, 0.25, 0.6145], ["B", "8d", 0.1986, 0.0403, 0.0602], ["O", "4c", 0.067, 0.25, 0.5452], ["O", "4c", 0.2194, 0.25, 0.7493], ["O", "4c", 0.3801, 0.25, 0.5507], ["O", "8d", 0.0919, 0.0892, 0.1429], ["O", "8d", 0.2211, 0.0374, 0.6048], ["O", "8d", 0.2252, 0.0681, 0.9332], ["F", "4c", 0.3958, 0.25, 0.2356]], "relaxed_in": "r²SCAN", "starting_structure": "a measured one from the Crystallography Open Database"}, "values": {"band_gap_in_mTASK_in_eV": 7.09, "excess_of_the_least_direct_gap_over_the_band_gap_in_mTASK_in_eV": 0}, "notes_on_the_results": {"notes": ["Band gap in mTASK, by VASP, on the structure that r²SCAN gave: 7.09 eV, direct, at Γ.", "Band gap in r²SCAN itself, by our DFT code in the ground state: 4.63 eV, direct, at Γ."]}, "run_times": {"this_calculation": ["VASP, mTASK ground state and band-edge search (72 atoms, 12 k-points): 92 min on 16 vCPUs (AMD EPYC)."]}}